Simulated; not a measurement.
{"formula": "Mg3RhIr2In3", "space_group": "P-62m", "property": "relaxed structure and formation energy", "method": {"name": "r²SCAN", "program": "dft", "known_error": "On alloys and other crystals with few anions or none in our tests, it missed measured formation enthalpies by 0.05 eV per atom and volumes by 1.5% on average. Its competing phases and elements may have used any of our builds. Put on one zero, their energies agreed within 0.13 meV per atom in nine of ten, but about one magnetic run in fifty ended in another state."}, "notes": ["A learned potential took the relaxation's first steps, and DFT finished it. No distortion of lower symmetry was looked for, except any that an order of spins or orbitals brings, so the crystal may be unstable against one.", "The values with spin–orbit coupling rest on a further run, with no atom moved. All the others leave it out.", "The hull is built from a list of measured and predicted phases of these elements, in the same method. Most of those were relaxed by a learned potential and then loosely by DFT, which in a few left the potential's cell as it was.", "In our tests the cohesive energies of 22 transition metals missed by 0.4 eV per atom on average, and a compound carries its elements' errors in proportion.", "The states at the Fermi level are averaged over about 0.1 eV.", "The formation energy is relative to hcp Mg, fcc Rh, fcc Ir and tetragonal In.", "Our list of phases has no other structure of this formula, so none was compared."], "structure": {"cell": {"a": 7.661, "c": 3.139}, "sites": [["Mg", "3f", 0.3855, 0, 0], ["Rh", "1a", 0, 0, 0], ["Ir", "2d", "1/3", "2/3", 0.5], ["In", "3g", 0.7122, 0, 0.5]], "relaxed_in": "r²SCAN", "before_relaxation": {"source": "a calculated one from the Alexandria database", "space_group": "P-62m", "cell": {"a": 7.734, "c": 3.157}, "sites": [["Mg", "3f", 0.3845, 0, 0], ["Rh", "1a", 0, 0, 0], ["Ir", "2d", "1/3", "2/3", 0.5], ["In", "3g", 0.7113, 0, 0.5]]}}, "values": {"formation_energy_eV_per_atom": -0.365, "energy_above_hull_meV_per_atom": 81, "cohesive_energy_eV_per_atom": 3.92, "band_gap_eV": 0.0, "states_at_fermi_level_per_eV_per_atom": 0.37, "unenhanced_sommerfeld_coefficient_mJ_per_K2_per_mol_of_atoms": 0.88, "density_g_per_cm3": 9.42, "volume_Å3_per_atom": 17.73, "magnetic_order": "none", "formation_energy_with_spin_orbit_eV_per_atom": -0.355, "band_gap_with_spin_orbit_eV": 0.0, "states_at_fermi_level_with_spin_orbit_per_eV_per_atom": 0.39, "dimensions_of_bonding": 3, "is_polar": false, "nearest_neighbours_Å": {"Rh–In": 2.71, "Ir–In": 2.74, "Mg–Ir": 2.85}, "neighbours": {"Mg": "4 Ir at 2.85 Å, 1 Rh at 2.95 Å, 6 In (2 at 2.95 and 4 at 3.09 Å) and 2 Mg at 3.14 Å", "Rh": "6 In at 2.71 Å, 3 Mg at 2.95 Å and 2 Rh at 3.14 Å", "Ir": "3 In at 2.74 Å, 6 Mg at 2.85 Å and 2 Ir at 3.14 Å", "In": "2 Rh at 2.71 Å, 2 Ir at 2.74 Å, 6 Mg (2 at 2.95 and 4 at 3.09 Å) and 2 In at 3.14 Å [anticuboctahedron]"}, "lowest_mixture_of_other_formulas": [{"formula": "MgIrIn", "space_group": "P4_2/mmc", "share_of_atoms": 0.667, "formation_energy_eV_per_atom": -0.412, "structure_is_by_analogy": true}, {"formula": "MgRhIn", "space_group": "P4_2/mmc", "share_of_atoms": 0.333, "formation_energy_eV_per_atom": -0.513, "structure_is_from": "Alexandria"}], "energy_above_that_mixture_meV_per_atom": 81}, "notes_on_the_results": {"notes": ["No lower state came from starting with parallel spins."]}, "run_times": {"relaxation_and_ground_state": ["The learned potential PET-MAD, first guess at the structure, which DFT may not use (9 atoms): 16 s on 4 vCPUs (AMD EPYC).", "r²SCAN single point, 5 runs (9 atoms): from 7 s (63 k-points, spin-polarised) to 26 s (784 k-points) on 4 vCPUs (AMD EPYC), summing to 84 s.", "r²SCAN relaxation (9 atoms, 300 k-points, 6 steps): 21 s on 4 vCPUs (AMD EPYC).", "r²SCAN relaxation (9 atoms, 784 k-points, 4 steps): 12 s on 16 vCPUs (AMD EPYC).", "r²SCAN single point with band energies (9 atoms, 325 k-points, bands at 152 k-points): 13 s on 16 vCPUs (AMD EPYC).", "r²SCAN single point with density of states (9 atoms, 144 k-points, 1,152-point k-mesh for the density of states): 23 s on 4 vCPUs (AMD EPYC).", "r²SCAN+SOC single point with density of states (9 atoms, 144 k-points, 1,152-point k-mesh for the density of states): 20 s on 16 vCPUs (AMD EPYC).", "Together these used 22 vCPU-minutes."]}}